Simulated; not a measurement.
{"formula": "ZrTi2H4", "space_group": "Fd-3m", "property": "optical response and colour of a metal", "method": {"name": "r²SCAN", "program": "dft", "known_error": "In our tests on 21 metals, its reflectance near 633 nm missed the measured one by 4 percentage points in the median, but by 19 to 28 in copper, TiN and AuAl₂, and in an earlier test by 38 in VN."}, "notes": ["The spectrum is that of independent particles, without local fields or spin–orbit coupling. The free electrons' damping isn't calculated, but taken as 0.1 eV. The transitions between bands are smeared by 0.1 eV, and their lifetimes, which would smooth peaks and dips, are left out.", "A reflectance is a flat surface's at normal incidence, and the colour is that of its mirror reflection in daylight. They and ε are means over polarisations. The film is free-standing and has that mean ε, and the sunlight is AM1.5G. The sphere is far smaller than the wavelength, and a value for a range is a mean over photon energy."], "caution": "Some of these results are doubtful; see the notes after them.", "values": {"unscreened_plasma_energy_of_free_electrons_eV": null, "lowest_plasmon_eV": null, "interband_onset_eV": null, "reflectance_percent": {"450 nm": 46, "550 nm": 60, "633 nm": 69, "650 nm": 69}, "permittivity_at_633_nm": {"ε1": -14, "ε2": 20}, "interband_ε2": {"0.5 eV": 26, "0.75 eV": 35, "1 eV": 48, "1.25 eV": 49, "1.5 eV": 50, "2 eV": 18, "3 eV": 7.8, "5 eV": 3.2}, "plasmonic_quality_−ε1/ε2_at_633_nm": 0.68, "colour_CIELAB": {"L*": 82, "a*": 3, "b*": 15, "C*": 15}, "sunlight_absorbed_by_an_opaque_piece_percent": 39, "daylight_through_a_10_nm_film_percent": 31, "absorption_of_a_small_sphere_in_water_um2_per_um3": {"400 to 700 nm": 23, "700 to 1350 nm": 2.9}, "mean_interband_ε2_from_800_to_2500_nm": 43}, "structure": {"origin_choice": 2, "cell": {"a": 8.125}, "sites": [["Zr", "8a", 0.125, 0.125, 0.125], ["Ti", "16d", 0.5, 0.5, 0.5], ["H", "32e", 0.2696, 0.2696, 0.2696]], "relaxed_in": "r²SCAN", "starting_structure": "a calculated one from the Materials Project"}, "ground_state": {"method": "r²SCAN", "program": "dft", "energy_above_hull_meV_per_atom": 0, "magnetic_order": "none"}, "notes_on_the_results": {"notes": ["In this method it is a semimetal, whose few free carriers depend on how the Fermi level is smeared. Their plasma energy comes out about 0.7 eV, which is too rough to count as a value, and the plasmon gets none either.", "Up to 8 eV, the mean ε₂ of the transitions between bands has local peaks of 59 at 1.4 eV, 12 at 4.0 eV, 6.4 at 6.4 eV and 6.8 at 7.7 eV. It is already over 1 at 0.3 eV, the lowest energy that is looked at, so no onset is given.", "Between 0.5 and 5 eV, a small sphere of it in water absorbs with its most prominent peak at 4.89 eV, where its cross-section for each volume is 137 μm² per μm³ and ε is −2.4 + 3.5i. The sphere's plasmon needs ε₁ near −3.5 and a small ε₂.", "The remaining notes are on the crystal's structure and ground state.", "The ground state's bands, in r²SCAN, touch or overlap only slightly, and that functional can close a real gap."]}, "run_times": {"this_property": ["r²SCAN single point with independent-particle optics (14 atoms, 6×6×6 k-mesh, 77 empty bands): 7.3 min on 4 vCPUs (AMD EPYC)."]}}